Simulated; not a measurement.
{"formula": "La2Co2GeSi", "space_group": "P4mm", "property": "relaxed structure and formation energy", "method": {"name": "r²SCAN", "program": "dft", "known_error": "On magnetic metals in our tests, it missed measured formation enthalpies by 0.08 eV per atom and volumes by 2% on average. Its competing phases and elements may have used any of our builds. Put on one zero, their energies agreed within 0.13 meV per atom in nine of ten, but about one magnetic run in fifty ended in another state."}, "notes": ["A learned potential took the relaxation's first steps, and DFT finished it. No distortion of lower symmetry was looked for, except any that an order of spins or orbitals brings, so the crystal may be unstable against one.", "The hull is built from a list of measured and predicted phases of these elements, in the same method. Most of those were relaxed by a learned potential and then loosely by DFT, which in a few left the potential's cell as it was.", "In our tests the cohesive energies of 22 transition metals missed by 0.4 eV per atom on average, and a compound carries its elements' errors in proportion.", "The states at the Fermi level are averaged over about 0.1 eV.", "A label such as La1 counts that element's sites, in the structure's order.", "Our list of phases has no other structure of this formula, so none was compared.", "r²SCAN puts the magnetic metals Cr, Fe and Co too low in energy beside many of their compounds, so one that has been made can seem unstable, most of all where that element is among its competing phases. In our tests, the formation energies of CoSb, Co₂P, Zr₂Co, HfCo₂, FeGe, FeSi and Cr₃Si lay about 0.1 to 0.2 eV per atom above measured ones, but those of Pt's alloys with Cr or Fe (CrPt₃, FePt, FePt₃ and Fe₃Pt) lay about as far below.", "r²SCAN can give a metal moments that are too large, or that the real one lacks, and can choose the wrong order."], "caution": "Some of these results are doubtful; see the notes after them.", "values": {"formation_energy_eV_per_atom": -0.611, "energy_above_hull_meV_per_atom": 56, "cohesive_energy_eV_per_atom": 4.92, "band_gap_eV": 0.0, "states_at_fermi_level_per_eV_per_atom": 0.37, "unenhanced_sommerfeld_coefficient_mJ_per_K2_per_mol_of_atoms": 0.88, "density_g_per_cm3": 6.71, "volume_Å3_per_atom": 20.48, "magnetic_order": "antiferromagnetic", "kind_of_order_is_decided_in_this_method": true, "net_moment_μB_per_formula_unit": 0.0, "dimensions_of_bonding": 3, "is_polar": true, "nearest_neighbours_Å": {"Co–Si": 2.36, "Co–Ge": 2.43, "La–Co": 2.98}, "neighbours": {"La1": "4 Co at 2.98 Å, 4 Si at 3.11 Å, 2 Ge at 3.41 and 3.71 Å and 4 La at 4.03 Å", "La2": "4 Co at 3.04 Å, 4 Ge at 3.09 Å, 2 Si at 3.34 and 3.77 Å and 4 La at 4.03 Å", "Co": "2 Si at 2.36 Å, 2 Ge at 2.43 Å, 4 Co at 2.94 Å and 4 La (2 at 2.98 and 2 at 3.04 Å)", "Ge": "4 Co at 2.43 Å and 6 La (4 at 3.09, 1 at 3.41 and 1 at 3.71 Å)", "Si": "4 Co at 2.36 Å, 6 La (4 at 3.11, 1 at 3.34 and 1 at 3.77 Å) and 4 Ge at 3.79 Å"}, "lowest_mixture_of_other_formulas": [{"formula": "La4Ge3", "space_group": "I-43d", "share_of_atoms": 0.389, "formation_energy_eV_per_atom": -0.974, "structure_is_by_analogy": true}, {"formula": "LaCo2Si2", "space_group": "I4/mmm", "share_of_atoms": 0.278, "formation_energy_eV_per_atom": -0.653, "structure_is_from": "the Materials Project"}, {"formula": "LaCoSi", "space_group": "P4/nmm", "share_of_atoms": 0.167, "formation_energy_eV_per_atom": -0.642, "structure_is_from": "the Materials Project"}, {"formula": "Co", "share_of_atoms": 0.167}], "energy_above_that_mixture_meV_per_atom": 56}, "structure": {"cell": {"a": 4.154, "c": 7.119}, "sites": [["La", "1a", 0, 0, 0], ["La", "1b", 0.5, 0.5, 0.3881], ["Co", "2c", 0.5, 0, 0.6992], ["Ge", "1a", 0, 0, 0.5211], ["Si", "1b", 0.5, 0.5, 0.8579]], "relaxed_in": "r²SCAN", "before_relaxation": {"source": "a calculated one from the Open Quantum Materials Database", "space_group": "P4mm", "cell": {"a": 4.119, "c": 7.129}, "sites": [["La", "1a", 0, 0, 0], ["La", "1b", 0.5, 0.5, 0.3762], ["Co", "2c", 0.5, 0, 0.6946], ["Ge", "1a", 0, 0, 0.5163], ["Si", "1b", 0.5, 0.5, 0.8536]]}}, "notes_on_the_results": {"notes": ["The formation energy is relative to double hcp La, ferromagnetic fcc Co (lower in r²SCAN than its usual form), diamond Ge and diamond Si.", "In its magnetic order, a distortion strains the crystal by up to 1.0%, which is averaged out in the structure that is given."]}, "run_times": {"relaxation_and_ground_state": ["The learned potential PET-OMat, first guess at the structure, which DFT may not use (6 atoms): 8 s on 4 vCPUs (Intel Xeon).", "r²SCAN single point, 12 runs: from 8 s (6 atoms, 294 k-points, light settings) to 27 s (12 atoms, 144 k-points, spin-polarised, light settings) on 4 vCPUs (AMD EPYC), summing to 3.3 min.", "r²SCAN single point, 6 runs (spin-polarised): from 16 s (24 atoms, 75 k-points, light settings) to 42 s (12 atoms, 400 k-points) on 16 vCPUs (AMD EPYC), summing to 2.6 min.", "r²SCAN relaxation, 6 runs (spin-polarised): from 15 s (6 atoms, 294 k-points, 7 steps) to 47 s (12 atoms, 400 k-points, 5 steps) on 16 vCPUs (AMD EPYC), summing to 2.7 min.", "r²SCAN single point (6 atoms, 294 k-points, spin-polarised, light settings): 20 s on 4 vCPUs (AMD EPYC).", "r²SCAN single point with band energies (12 atoms, 400 k-points, bands at 190 k-points, spin-polarised): 51 s on 16 vCPUs (AMD EPYC).", "Together these used 1.9 vCPU-hours."]}}